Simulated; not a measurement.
{"formula": "C7H20Cl3CoN4O5", "space_group": "Pc", "property": "relaxed structure and formation energy", "method": {"name": "r²SCAN+rVV10", "program": "dft", "known_error": "On molecular and organic crystals with hydrogen in our tests, none with a Hubbard U, it put 14 formation energies 0.1 eV per atom below their measured enthalpies, and made volumes 5% too small, on average. Its competing phases and elements may have used any of our builds. Put on one zero, their energies agreed within 0.13 meV per atom in nine of ten, but about one magnetic run in fifty ended in another state."}, "notes": ["The hull is built from a list of measured and predicted phases of these elements, in the same method. Most of those were relaxed by a learned potential and then loosely by DFT, which in a few left the potential's cell as it was.", "In our tests the cohesive energies of 22 transition metals missed by 0.4 eV per atom on average, and a compound carries its elements' errors in proportion.", "The formation energy leaves out zero-point energy, which matters with so much hydrogen, and in our tests those of compounds rich in N–H bonds lay 0.06 to 0.19 eV per atom below their measured enthalpies.", "The cohesive energy is relative to free atoms, and not to free molecules.", "An organic compound can lie far above the hull and still keep, since its bonds change only over high barriers.", "The groups are judged by their atoms' distances, and leave out bonds to metals.", "A label such as N1 counts that element's sites, in the structure's order.", "Our list of phases has no other structure of this formula, so none was compared.", "In a crystal of molecules, the gap in r²SCAN+rVV10 was typically 35 to 45% narrower than by G₀W₀ in our tests."], "structure": {"cell": {"a": 6.367, "b": 11.136, "c": 10.714, "beta": 113.43}, "sites": [["N", "2a", 0, 0.0987, 0], ["N", "2a", 0.1625, 0.2885, 0.9116], ["N", "2a", 0.3628, 0.1216, 0.2624], ["N", "2a", 0.5265, 0.3116, 0.1747], ["H", "2a", 0.0477, 0.0109, 0.0201], ["H", "2a", 0.0627, 0.4601, 0.9487], ["H", "2a", 0.1293, 0.4486, 0.8029], ["H", "2a", 0.2694, 0.254, 0.8701], ["H", "2a", 0.2623, 0.1432, 0.3135], ["H", "2a", 0.3544, 0.0307, 0.249], ["H", "2a", 0.389, 0.4816, 0.182], ["H", "2a", 0.4169, 0.4379, 0.4797], ["H", "2a", 0.5077, 0.3407, 0.3621], ["H", "2a", 0.6488, 0.1372, 0.4524], ["H", "2a", 0.644, 0.2769, 0.1414], ["H", "2a", 0.6732, 0.4828, 0.1942], ["H", "2a", 0.7207, 0.4091, 0.0001], ["H", "2a", 0.7132, 0.1099, 0.3078], ["H", "2a", 0.7289, 0.0887, 0.802], ["H", "2a", 0.792, 0.3242, 0.3728], ["H", "2a", 0.807, 0.3008, 0.8529], ["H", "2a", 0.8746, 0.1157, 0.0345], ["H", "2a", 0.8912, 0.2667, 0.7183], ["H", "2a", 1.0107, 0.0638, 0.8109], ["Co", "2a", 0.26, 0.2067, 0.0883], ["C", "2a", 0.1799, 0.4204, 0.9088], ["C", "2a", 0.4202, 0.4644, 0.9907], ["C", "2a", 0.5047, 0.4407, 0.142], ["C", "2a", 0.6017, 0.1584, 0.3452], ["C", "2a", 0.6167, 0.2911, 0.3236], ["C", "2a", 0.9073, 0.1172, 0.8504], ["C", "2a", 0.927, 0.2489, 0.8249], ["O", "2a", 0.1131, 0.1584, 0.4548], ["O", "2a", 0.1289, 0.3313, 0.5875], ["O", "2a", 0.2609, 0.1444, 0.6948], ["O", "2a", 0.4706, 0.2472, 0.5876], ["O", "2a", 0.5642, 0.4108, 0.9325], ["Cl", "2a", 0.0414, 0.3258, 0.1589], ["Cl", "2a", 0.2448, 0.2213, 0.5811], ["Cl", "2a", 0.4835, 0.0825, 0.0269]], "relaxed_in": "r²SCAN+rVV10", "before_relaxation": {"source": "a measured one from the Crystallography Open Database", "space_group": "Pc", "cell": {"a": 6.419, "b": 11.281, "c": 10.875, "beta": 113.26}, "sites": [["N", "2a", 0, 0.1001, 0], ["N", "2a", 0.1622, 0.2893, 0.9149], ["N", "2a", 0.3577, 0.1217, 0.2599], ["N", "2a", 0.5222, 0.3109, 0.1755], ["H", "2a", 0.0372, 0.022, 0.0186], ["H", "2a", 0.0776, 0.456, 0.9492], ["H", "2a", 0.1349, 0.4482, 0.8219], ["H", "2a", 0.2598, 0.2715, 0.8703], ["H", "2a", 0.2727, 0.1383, 0.3071], ["H", "2a", 0.3474, 0.0413, 0.2473], ["H", "2a", 0.3951, 0.4742, 0.1776], ["H", "2a", 0.4226, 0.451, 0.4835], ["H", "2a", 0.5207, 0.3331, 0.3616], ["H", "2a", 0.6312, 0.1411, 0.437], ["H", "2a", 0.6376, 0.2873, 0.1475], ["H", "2a", 0.6472, 0.477, 0.1905], ["H", "2a", 0.6887, 0.4043, 0.0026], ["H", "2a", 0.7009, 0.1155, 0.316], ["H", "2a", 0.7529, 0.0949, 0.8115], ["H", "2a", 0.7668, 0.3161, 0.3655], ["H", "2a", 0.8167, 0.2947, 0.8513], ["H", "2a", 0.8867, 0.1134, 0.0302], ["H", "2a", 0.8957, 0.265, 0.7349], ["H", "2a", 0.9969, 0.0754, 0.8136], ["Co", "2a", 0.2578, 0.2074, 0.0886], ["C", "2a", 0.1803, 0.4212, 0.9135], ["C", "2a", 0.4195, 0.463, 0.9954], ["C", "2a", 0.501, 0.4393, 0.1445], ["C", "2a", 0.5951, 0.1582, 0.3434], ["C", "2a", 0.6106, 0.2897, 0.3229], ["C", "2a", 0.9096, 0.1205, 0.8526], ["C", "2a", 0.9262, 0.2508, 0.8284], ["O", "2a", 0.1144, 0.1582, 0.4583], ["O", "2a", 0.1257, 0.3276, 0.5882], ["O", "2a", 0.2562, 0.1438, 0.6922], ["O", "2a", 0.4646, 0.247, 0.5887], ["O", "2a", 0.5616, 0.4109, 0.9372], ["Cl", "2a", 0.0387, 0.3239, 0.1584], ["Cl", "2a", 0.242, 0.2196, 0.5822], ["Cl", "2a", 0.481, 0.0863, 0.027]]}}, "values": {"formation_energy_eV_per_atom": -0.362, "energy_above_hull_meV_per_atom": 350, "cohesive_energy_eV_per_atom": 3.94, "band_gap_eV": 2.45, "gap_is_direct": true, "least_direct_gap_eV": 2.45, "density_g_per_cm3": 1.93, "volume_Å3_per_atom": 8.71, "magnetic_order": "none", "covalent_groups_of_non_metals_per_formula_unit": {"C7H20N4O": 1, "ClO4": 1}, "dimensions_of_bonding": 0, "is_polar": true, "nearest_neighbours_Å": {"H–O": 0.97, "N–H": 1.02, "H–C": 1.09, "O–Cl": 1.44, "N–Co": 1.96, "Co–Cl": 2.26}, "neighbours": {"N1 and N3": "2 H at 1.02 Å (107 to 108° apart), 1 C at 1.48 to 1.49 Å and 1 Co at 1.96 Å (C–N–Co 108 to 109°)", "N2 and N4": "1 H at 1.02 Å, 2 C at 1.47 to 1.48 Å (C–N–C 110 to 111°) and 1 Co at 1.96 to 1.97 Å", "H1, H4, H5 and H6": "1 N at 1.02 Å, facing 1 O at 2.05 to 2.22 Å (N–H···O 141 to 167°)", "H2, H3, H7, H8, H9, H10, H12, H14, H15, H16, H17, H19 and H20": "1 C at 1.09 to 1.10 Å", "H11": "1 N at 1.02 Å, facing 1 Cl at 2.52 Å (N–H···Cl 138°)", "H13": "1 O at 0.97 Å, facing 1 Cl at 2.27 Å (O–H···Cl 156°)", "H18": "1 N at 1.02 Å, facing 1 Cl at 2.49 Å (N–H···Cl 151°)", "Co": "4 N (3 at 1.96 and 1 at 1.97 Å) and 2 Cl at 2.26 Å [CoN₄Cl₂ octahedron, angles 86 to 94°]", "C1, C3, C4, C5, C6 and C7": "2 H at 1.09 to 1.10 Å (107 to 110° apart), 1 N at 1.47 to 1.49 Å and 1 C at 1.51 Å (N–C–C 107 to 113°)", "C2": "1 H at 1.09 Å, 1 O at 1.43 Å and 2 C at 1.51 Å", "O1, O2, O3 and O4": "1 Cl at 1.44 to 1.46 Å", "O5": "1 H at 0.97 Å and 1 C at 1.43 Å", "Cl1 and Cl3": "1 Co at 2.26 Å", "Cl2": "4 O (1 at 1.44, 1 at 1.45 and 2 at 1.46 Å)"}, "lowest_mixture_of_other_formulas": [{"formula": "NH4Cl", "space_group": "P-43m", "share_of_atoms": 0.45, "formation_energy_eV_per_atom": -0.706, "structure_is_from": "the Materials Project"}, {"formula": "C", "share_of_atoms": 0.16}, {"formula": "(NH4)2CO3·H2O", "space_group": "Pnma", "share_of_atoms": 0.142, "formation_energy_eV_per_atom": -0.855, "structure_is_from": "OQMD"}, {"formula": "H2O", "space_group": "R-3", "share_of_atoms": 0.113, "formation_energy_eV_per_atom": -1.067, "structure_is_from": "the Materials Project"}, {"formula": "(NH4)4(CO3)(HCO3)2·H2O", "space_group": "Fmm2", "share_of_atoms": 0.077, "formation_energy_eV_per_atom": -0.915, "structure_is_from": "the Materials Project"}, {"formula": "Co3O4", "space_group": "Fd-3m", "share_of_atoms": 0.058, "formation_energy_eV_per_atom": -1.409, "structure_is_from": "the Materials Project"}], "energy_above_that_mixture_meV_per_atom": 350}, "measured": ["Measured at 100 K: a = 6.419 Å, b = 11.281 Å, c = 10.875 Å and β = 113.26° (Inorganic Chemistry, 2004; COD 4310644). The relaxed volume is 3.7% smaller. In the measured cell, the relaxed fractional coordinates put every atom but H within 0.05 Å of its measured place, and every H within 0.21 Å. A measured place of H is often rough, above all where it was found with X-rays, which hardly see H and put it too near the atom that it is bonded to."], "notes_on_the_results": {"notes": ["DFT reaches this structure both by itself and after a learned potential has taken the relaxation's first steps. No distortion of lower symmetry was looked for, except any that an order of spins or orbitals brings, so the crystal may be unstable against one.", "The strongest bonds, judged by their lengths, form separate CoC₇ON₄H₂₀Cl₂ and ClO₄ groups, and the shortest contact between those is H–H at 1.92 Å. That joins two of one kind of part, and not parts of different kinds. Between atoms other than H it is C–O at 2.99 Å.", "The formation energy is relative to N₂ molecules, H₂ molecules, ferromagnetic fcc Co (lower in r²SCAN+rVV10 than its usual form), graphite, O₂ molecules and Cl₂ molecules.", "No moments survive from a start with parallel spins.", "The band gap is direct, at the zone-boundary point k = (0.5, 0.5, 0). The valence bands are as high at the zone-boundary point k = (0.5, 0.5, −0.5), to within 0.01 eV. Here k is in the reciprocal axes of the conventional cell."]}, "run_times": {"relaxation_and_ground_state": ["The learned potential PET-OMat, first guess at the structure, which DFT may not use (80 atoms): 40 s on 4 vCPUs (AMD EPYC).", "r²SCAN+rVV10 single point, 4 runs (80 atoms, 12 k-points, spin-polarised): 17 to 31 s each on 16 vCPUs, summing to 1.7 min.", "r²SCAN+rVV10 relaxation, 4 runs (80 atoms): from 27 s (12 k-points, 9 steps) to 43 s (12 k-points, 6 steps) on 16 vCPUs, summing to 2.3 min.", "r²SCAN+rVV10 single point with band energies, 3 runs (80 atoms, 12 k-points): from 15 s (bands at 20 k-points) to 68 s (bands at 59 k-points) on 16 vCPUs, summing to 1.8 min.", "Together these used 95 vCPU-minutes."]}}